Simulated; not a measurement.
{"material": "amorphous Zr₅₀Ti₃₉Nb₁₁ oxide", "nominal_atomic_percent": {"Nb": 3.6, "O": 67.27, "Ti": 12.77, "Zr": 16.37}, "how_its_cells_were_made": "The learned potential PET-MAD-S 1.6 cooled 6 melts of about 101 atoms (starting temperature 3400 to 3800 K) at 75 to 84 K/ps, with its pressure corrected to DFT's, to 45% of their starting temperature, and then to 300 K in a few ps. VASP, in r²SCAN+rVV10 without spin, then relaxed each glass's atoms and volume at 0 K. Springs kept the hot anions from pairing. So fast a quench leaves more disorder than a real glass has, and the composition may really crystallise or unmix.", "cell": "Number 6 of 6. One cell's values scatter about the glass's.", "atoms_in_the_cell": {"Nb": 4, "O": 66, "Ti": 12, "Zr": 16}, "structure": {"method": "A learned potential's quench, last relaxed in r²SCAN+rVV10 by our DFT code.", "cubic_cell_side_angstrom": 10.684, "positions_angstrom": {"Nb": [[9.35, 2.7, 9.95], [8.05, 1.99, 6.81], [10.64, 8.49, 9.77], [1.98, 2.41, 6.68]], "O": [[2.31, 7.21, 6.87], [3.87, 10.54, 7.93], [8.16, 9.93, 2.88], [1.23, 0.9, 7.39], [9.22, 0.58, 5.78], [4.65, 4.24, 0.45], [3.7, 6.58, 1.41], [2.8, 9.53, 5.77], [7.97, 4.05, 6.98], [10.46, 5.82, 6.43], [0.25, 3.03, 6.01], [1.75, 3.68, 8.31], [6.85, 4.09, 2.4], [3.93, 8.14, 9.71], [5.9, 10.14, 9.46], [9.93, 2.71, 3.34], [2.29, 4.47, 5.77], [4.87, 8.13, 7.24], [8.05, 7.4, 3.65], [9.45, 2.15, 8.12], [1.62, 3.69, 2.96], [0.2, 8.78, 5.67], [6.31, 8.28, 1.84], [1.62, 5.47, 0.78], [4.35, 4.7, 3.42], [6.25, 2.37, 7.47], [6.77, 1.24, 3.02], [8.33, 7.4, 6.17], [2.48, 2.79, 0.48], [8.02, 1.33, 10.33], [10.51, 0.38, 2.74], [1.59, 8.57, 0.57], [4.66, 1.71, 9.96], [3.72, 2.37, 7.66], [3.17, 5.62, 9.21], [6.11, 9.06, 4.82], [3.87, 6.98, 4.69], [9.54, 9.98, 8.75], [7.59, 2.4, 5.0], [6.76, 6.2, 7.64], [2.14, 0.57, 2.13], [2.04, 9.03, 3.45], [2.37, 1.59, 4.99], [1.06, 6.79, 9.45], [10.3, 8.27, 2.89], [10.63, 1.57, 0.03], [1.1, 6.44, 4.31], [4.68, 5.62, 6.72], [7.9, 4.0, 10.07], [6.49, 5.58, 4.75], [5.06, 3.51, 5.53], [9.9, 7.04, 0.5], [10.17, 4.83, 8.96], [6.05, 6.79, 10.26], [10.17, 3.86, 0.78], [10.02, 9.52, 0.63], [7.79, 6.16, 1.52], [5.43, 4.4, 8.81], [4.39, 0.23, 3.74], [1.27, 9.17, 8.41], [4.86, 10.12, 1.17], [7.28, 0.34, 7.7], [4.35, 2.49, 2.4], [9.41, 7.49, 8.73], [7.62, 8.95, 10.57], [9.36, 5.27, 4.04]], "Ti": [[2.75, 0.01, 4.14], [6.07, 4.26, 7.06], [5.69, 8.71, 0.11], [3.93, 5.07, 5.14], [7.82, 10.45, 9.44], [2.27, 7.74, 4.93], [10.65, 5.47, 0.01], [2.66, 7.09, 0.1], [5.23, 0.92, 8.38], [7.71, 5.59, 3.32], [3.14, 8.97, 7.51], [0.69, 9.49, 2.08]], "Zr": [[6.09, 9.92, 3.05], [10.57, 10.18, 7.03], [3.55, 3.49, 9.4], [5.82, 2.96, 3.69], [9.83, 7.31, 4.75], [4.89, 6.57, 8.6], [3.19, 4.51, 1.81], [0.62, 2.18, 1.85], [8.78, 5.94, 7.64], [6.55, 4.96, 0.41], [8.5, 8.19, 1.69], [1.35, 5.6, 7.77], [8.77, 1.04, 3.75], [6.25, 7.38, 5.76], [3.82, 1.17, 1.13], [0.4, 4.27, 4.49]]}}, "density": {"method": "The volume that VASP's r²SCAN+rVV10 gave after the learned potential's quench.", "known_error": "It was 4% from the measured density (root mean square) in 45 oxide glasses and dense films.", "g_per_cm3": 4.71}, "thermal_conductivity": {"method": "Calculated by the harmonic theory of Allen and Feldman, in r²SCAN+rVV10 without spin, by our plane-wave PAW DFT code. That relaxed the cell's atoms again at its volume, to 0.003 eV/Å, and found its force constants by perturbation theory, at 500 eV and Γ. They were interpolated to 4×4×4 wavevectors, with the long-ranged forces of the Born charges. A mode's diffusivity sums its couplings to the others by the heat flux, and we gave that sum's delta function a Gaussian's standard deviation of 1.2 meV, which is four spacings of the lower half of the modes. The modes have Bose–Einstein statistics, and the structure is frozen at every temperature. Anharmonicity, the long free paths of sound waves, any electrons' heat and a film's interfaces are left out.", "known_error": "It usually reads low, and it failed its check on films. For about 55 bulk oxide glasses at room temperature, it gave a median 0.8 of the measured value, and 0.65 to 1.1 for eight in ten. About a quarter of those were measured as diffusivities, which we multiplied by our own heat capacities. For 19 oxide and nitride films the median was 0.8 too, but that range was 0.5 to 1.6, and it predicted the changes between one laboratory's films no better than assuming none. In–Zn and In–Ga–Zn oxides read 0.45 to 0.75, and no oxide of Hf or Zr could be checked. Other temperatures are nearly unchecked, and the cold values can be much lower still, as Si₃N₄'s was at 100 K.", "at_300_k_w_per_m_k": 1.03, "along_x_y_and_z_at_300_k_w_per_m_k": [1.04, 1.05, 1.01], "by_temperature_w_per_m_k": {"100 K": 0.478, "150 K": 0.69, "200 K": 0.845, "250 K": 0.956, "300 K": 1.03, "400 K": 1.13, "500 K": 1.19, "600 K": 1.22}}, "dielectric_response": {"method": "Perturbation theory in r²SCAN+rVV10 by our DFT code, on a shifted 2×2×2 mesh, with the ions' part from the harmonic modes at Γ. One soft mode can dominate that part in a cell.", "known_error": "These weren't themselves checked against measurements. In 356 oxide cells both constants were a median 2% above those of a method in VASP, whose static constant erred by about 25% against measured oxides. That one was 1.6 to 1.8 times too high for five of nine films with much La or Zr, and only 0.4 to 0.6 of the four highest measured constants, those of Nb₂O₅, SrTa₂O₆, LaLuO₃ and a bismuth borate.", "electronic_dielectric_constant": 4.92, "static_dielectric_constant": 24.6, "mean_born_charges_e": {"Nb": 6.27, "O": -2.56, "Ti": 4.96, "Zr": 5.29}}, "run_times": ["r²SCAN+rVV10 relaxation, perturbation theory with a field and Allen–Feldman sums in our DFT code (98 atoms): 519 s on 16 vCPUs (AMD EPYC)."]}